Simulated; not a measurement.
{"formula": "LaMgInSe3", "space_group": "Cmcm", "property": "Bader charges", "method": {"name": "r²SCAN+rVV10, with Bader's analysis of the density", "program": "our DFT code", "known_error": "In our tests on over 100 crystals, our DFT code's and VASP's mean charges of an element differed by 0.01 e in the median, and by about 0.3 e at most, in perchlorates, where our DFT code's match a calculation with all the electrons."}, "notes": ["Sites are numbered by element in the order of the structure's list, and are given only where an element's atoms differ by 0.05 e or more.", "A Bader charge is not an oxidation state: in a salt it's usually smaller, and in an alloy it also counts how the atoms share the space.", "Our own script averages the atoms' charges, and gives any maximum of the density on a bond between two like atoms of a non-metal or metalloid to those atoms.", "The remaining notes are on the crystal's structure and ground state.", "The gap in r²SCAN+rVV10 is typically 20 to 30% too narrow, by our tests."], "values": {"mean_charges_e": {"La": 1.84, "Mg": 1.63, "In": 0.64, "Se": -1.37}, "charges_of_unlike_sites_e": {"Se1": -1.46, "Se2": -1.32}, "mean_basin_volumes_Å3": {"La": 22.2, "Mg": 6.4, "In": 30.9, "Se": 39.2}}, "structure": {"cell": {"a": 4.379, "b": 13.815, "c": 11.713}, "sites": [["La", "4a", 0, 0, 0], ["Mg", "4c", 0, 0.4617, 0.25], ["In", "4c", 0, 0.751, 0.25], ["Se", "4c", 0, 0.0669, 0.25], ["Se", "8f", 0, 0.3632, 0.068]], "relaxed_in": "r²SCAN+rVV10", "starting_structure": "a calculated one from the Open Quantum Materials Database"}, "ground_state": {"method": "r²SCAN+rVV10", "program": "our DFT code", "energy_above_hull_meV_per_atom": 161, "magnetic_order": "none"}, "run_times": {"this_property": ["Our DFT code, r²SCAN+rVV10 single point with Bader charges (12 atoms, 108 k-points): 36 s on 4 vCPUs (AMD EPYC)."]}}